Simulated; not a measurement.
{"material": "A free film of polar orthorhombic (Pca2₁) Hf0.5Zr0.5O2 with (110) faces, 8 layers of cations thick, at its crystal's own lattice, with 2 × (H2O taken up) on each face of the cell", "series": ["A free film of polar orthorhombic (Pca2₁) Hf0.5Zr0.5O2 with (110) faces, 8 layers of cations thick, at its crystal's own lattice, with both faces ended alike. What changes is the ending.", "A free film of a compound in the phase polar orthorhombic (Pca2₁) with (110) faces, 8 layers of cations thick, at its crystal's own lattice, with 2 × (H2O taken up) on each face of the cell. What changes is the compound.", "A free film of Hf0.5Zr0.5O2 with faces that come from the fluorite cube's {110}, 8 layers of cations thick, at its crystal's own lattice, with 2 × (H2O taken up) on each face of the cell. What changes is the phase and its face.", "A free film of polar orthorhombic (Pca2₁) Hf0.5Zr0.5O2 with (110) faces, 8 layers of cations thick, at its crystal's own lattice, with n × (H2O taken up) on each face of the cell. What changes is the number n."], "method": "Plane-wave PAW DFT in VASP 6.6.1, with static nuclei and a 600 eV cutoff, on a neutral periodic film of Zr8Hf8O36H8 with 14 Å of vacuum and a dipole correction. It was cut from the crystal's r²SCAN+rVV10 structure (indexed on a cell of 5.249, 5.038 and 5.061 Å at 90.0°, 90.0° and 90.0°), with a face of 5.061 × 7.274 Å at 90.0°. Hf and Zr fill alternate planes, which cross the film. Energies are on a 2×1 k-mesh that is shifted off Γ. Levels are on a 2×2 one with Γ, which can miss a band's edge, and so are HSE06's energies, as differences from r²SCAN+rVV10's. One-shot HSE06 is HSE06's energy and levels on r²SCAN+rVV10's orbitals, without self-consistency. There is no vibrational energy, substrate or electrode. The learned potential PET-MAD, with an electrostatic term of ours, relaxed 543 arrangements of a face on 1 cut of the crystal, with the inside held, and then 48 whole films. It also relaxed 1 start made from the forms that like films take at another thickness or strain, in a smaller cell or in a like compound, or from its own with Hf and Zr exchanged. With steps from PET-MAD, r²SCAN+rVV10 relaxed 3 structures, and this is the lowest that keeps the phase. The others ended +0.02 and +0.07 eV from it. No larger cell was searched, and no other phase unless this film or a like one fell into it. Every atom was free, with no symmetry. The other functionals' values are single points on that structure and on its crystal's. By our own marks, a film keeps its phase if at most a twentieth of its middle layers' bonds break, as few are new, and as vectors they lie within 0.35 Å of the crystal's on average. A bond that moves by over 1.2 Å counts as broken.", "known_errors": ["r²SCAN+rVV10's adsorption energies of water, with no vibrations, against 10 heats measured on oxides' powders: 39% off on average (our mark is 25%), and 10 are too large in size; the changes between them are 59% off (mark 50%), and 26 of 33 go the right way. This missed our marks.", "r²SCAN+rVV10's adsorption energies of water and ammonia, with no vibrations, against 6 from thermal desorption off single faces of TiO2 and MgO: 24% off on average (our mark is 25%), and 5 are too large in size; the changes between them are 40% off (mark 50%), and 6 of 6 go the right way. This met our marks.", "r²SCAN+rVV10's surface energies with water, against 7 measured on powders: 62% off on average (our mark is 25%), and 0 are too large in size; the changes between them are 92% off (mark 50%), and 13 of 17 go the right way. This missed our marks.", "The crystals' ionisation energies in HSE06, one-shot or self-consistent, against 9 from photoemission on oxides and GaN: 7% off on average (our mark is 10%), and 3 are too large in size; the changes between them are 71% off (mark 50%), and 24 of 27 go the right way. This missed our marks.", "A search with twice the effort, from another seed, found a lower form, by over 0.02 J/m², in 3 of 34 films with an ending or moved ions that keep their phase. The largest gain was 0.09 J/m², or 8% of their mean surface energy.", "The records give the forms so found, but a film with no such start may have missed as much.", "With hydrogen on the faces, the levels depend on which of several nearly tied arrangements is lowest. In 33 of our first 94 watered films with several forms, those within 0.1 eV of each other differed by over 0.5 eV in the vacuum's step, and by up to 1.9 eV, or 30% of an ionisation energy.", "In PBEsol, Quantum ESPRESSO's energies for each area differ from VASP's by 1.1% on average, in 82 of our bare films.", "On average over the 306 of our bare Hf0.5Zr0.5O2 films that had both, one-shot HSE06 differs from self-consistent HSE06 by 0.2% in the energy for each area, +0.05 eV (+0.6%) in the ionisation energy and +0.13 eV (+2.4%) in the gap."], "thickness_at_the_crystal's_density_nm": 1.45, "r²SCAN+rVV10_phase": "Of the 78 bonds that its middle has as cut, it has broken 0, and it has made 0 new. As vectors they lie 0.05 Å from the crystal's. The coordination there is 6.7. So it keeps its phase.", "energies": {"about": "The film's energy over that of its crystal and the gases, for the area of its two faces, so it's their mean. The cell takes up 4 H2O, as free molecules at 0 K.", "surface_energy_J_per_m2": {"r²SCAN+rVV10": 0.211, "r²SCAN": 0.082, "PBEsol": 0.074, "LDA": -0.02, "one-shot HSE06": 0.077, "spread_as_percent_of_the_main_value": 109}, "the_compound's_usual_phase": "monoclinic (P2₁/c)", "the_film's_energy_over_that_phase's_crystal_and_the_gases_meV_per_cation": {"r²SCAN+rVV10": 99.9, "r²SCAN": 78.8, "PBEsol": 77.2, "LDA": 38.2, "one-shot HSE06": 88.9}, "its_own_crystal's_part_of_that_meV_per_cation": {"r²SCAN+rVV10": 39.3, "r²SCAN": 55.3, "PBEsol": 55.8, "LDA": 43.9, "one-shot HSE06": 66.7}, "coverage": "5.43 × (H2O taken up) per nm²", "energy_of_the_change_from_the_bare_film_eV": {"for": "each (H2O taken up)", "r²SCAN+rVV10": -2.013, "r²SCAN": -1.885, "PBEsol": -1.742, "LDA": -2.072, "one-shot HSE06": -1.741, "methods_agree_on_the_sign": "yes"}}, "r²SCAN+rVV10_stress": {"about": "The film's stress beyond its crystal's, as the mean of its two faces. It's positive where a face would shrink, and x is along the cell's first axis.", "surface_stress_N_per_m": {"xx": -1.08, "yy": -0.91, "xy": 0.08}}, "r²SCAN+rVV10_polarisation": {"cations'_mean_shift_against_the_anions_along_x_y_and_the_normal_A": {"in_the_crystal": [-0.289, 0.0, 0.0], "in_the_film's_middle": [-0.276, 0.002, 0.0]}, "about_that_shift": "The film's is the crystal's, plus the mean change in each middle cation's offset from the centre of the 8 anions that are its nearest in the unstrained crystal.", "that_shift_in_the_middle_along_the_crystal's_as_percent_of_it": 95}, "levels_eV": {"the_top's_vacuum_over_the_bottom's": {"r²SCAN+rVV10": 0.13, "r²SCAN": 0.13, "PBEsol": 0.12, "LDA": 0.13}, "about_the_edges": "Against the vacuum beside each face. The film's own edges are its last filled and first empty levels, wherever in the film they lie. The crystal's edges are those of the bulk, placed by the mean potential at the middle layers' cations, so they leave out surface states and confinement.", "the_film's_own_edges": {"r²SCAN+rVV10": {"top": {"ionisation_energy": 6.84, "electron_affinity": 2.13}, "bottom": {"ionisation_energy": 6.72, "electron_affinity": 2.01}, "gap": 4.71}, "one-shot HSE06": {"top": {"ionisation_energy": 7.6, "electron_affinity": 1.65}, "bottom": {"ionisation_energy": 7.48, "electron_affinity": 1.53}, "gap": 5.95}}, "the_crystal's_edges": {"r²SCAN+rVV10": {"top": {"ionisation_energy": 6.81, "electron_affinity": 2.22}, "bottom": {"ionisation_energy": 6.69, "electron_affinity": 2.1}, "gap": 4.58}, "one-shot HSE06": {"top": {"ionisation_energy": 7.56, "electron_affinity": 1.73}, "bottom": {"ionisation_energy": 7.44, "electron_affinity": 1.61}, "gap": 5.83}}, "change_in_the_crystal's_ionisation_energy_from_the_bare_film_as_the_faces'_mean": {"r²SCAN+rVV10": 0.59, "one-shot HSE06": 0.59, "methods_agree_on_the_sign": "yes"}}, "r²SCAN+rVV10_structure": {"about": "Coordinations are Hoppe's effective ones, with their weighted bond lengths. An anion's charge is Bader's, with its hydrogens'. A face's anions are those down to 1.2 Å under its outer layer of cations.", "space_group_within_0.05_A": "P1", "its_cut_leaves_two_like_faces": true, "the_crystal": {"coordination": 6.8, "bond_A": 2.139, "bader_charge_e": 2.67, "anions": ["4 O on 3 cations at 2.11 Å, -1.33 e", "4 O on 4 cations at 2.18 Å, -1.34 e"]}, "layers_of_cations_from_the_top": {"coordination": [6.1, 6.6, 6.8, 6.7, 6.7, 6.8, 6.6, 6.1], "bond_A": [2.099, 2.128, 2.137, 2.137, 2.137, 2.138, 2.128, 2.099], "bader_charge_e": [2.67, 2.68, 2.67, 2.67, 2.67, 2.67, 2.67, 2.67]}, "spacings_between_them_A": [1.599, 2.038, 1.599, 2.047, 1.597, 2.043, 1.581], "their_changes_from_the_crystal's_percent": [1.5, -1.0, 1.4, -0.6, 1.3, -0.8, 0.3], "each_face's_anions_and_any_foreign_ones_inside": {"top": ["3 O on 3 cations at 2.09 Å, -1.32 e", "2 OH on 1 cation at 1.98 Å, -0.66 e", "1 OH on 2 cations at 2.17 Å, -0.69 e", "1 OH on 3 cations at 2.27 Å, -0.70 e"], "bottom": ["3 O on 3 cations at 2.09 Å, -1.32 e", "2 OH on 1 cation at 1.99 Å, -0.67 e", "1 OH on 2 cations at 2.18 Å, -0.70 e", "1 OH on 3 cations at 2.26 Å, -0.68 e"]}, "cell_A": [[5.061, 0.0, 0.0], [0.0, 7.274, 0.0], [0.0, 0.0, 31.9]], "fractional_positions": {"H": "0.6890 0.2965 0.7812; 0.7315 0.9612 0.7665; 0.1754 0.0910 0.7337; 0.3647 0.5148 0.7329; 0.7297 0.1042 0.2702; 0.8804 0.7342 0.2695; 0.1581 0.1463 0.2384; 0.2382 0.4921 0.2188", "O": "0.6660 0.2180 0.7574; 0.7825 0.8389 0.7570; 0.4862 0.5241 0.7097; 0.1294 0.1493 0.7076; 0.9771 0.5085 0.6977; 0.6188 0.0125 0.6811; 0.1190 0.8066 0.6681; 0.5060 0.3096 0.6425; 0.0069 0.2726 0.6385; 0.5903 0.6886 0.6383; 0.0941 0.6041 0.5936; 0.5046 0.0094 0.5932; 0.0040 0.9821 0.5892; 0.6066 0.4894 0.5658; 0.1116 0.2808 0.5517; 0.4970 0.7843 0.5283; 0.6079 0.1620 0.5245; 0.9976 0.7631 0.5241; 0.4975 0.4858 0.4793; 0.1076 0.0873 0.4788; 0.9973 0.4646 0.4751; 0.6114 0.9680 0.4517; 0.1077 0.7594 0.4375; 0.5026 0.2660 0.4142; 0.0028 0.2408 0.4100; 0.5976 0.6428 0.4099; 0.5069 0.9739 0.3654; 0.0970 0.5634 0.3646; 0.0051 0.9393 0.3608; 0.6210 0.4418 0.3357; 0.1219 0.2361 0.3234; 0.4799 0.7373 0.3054; 0.6188 0.1063 0.2950; 0.9885 0.7221 0.2942; 0.1164 0.0251 0.2492; 0.2519 0.4257 0.2446", "Zr": "0.7647 0.7572 0.6986; 0.2638 0.0473 0.6460; 0.7538 0.2431 0.5861; 0.2471 0.5289 0.5318; 0.7475 0.7201 0.4715; 0.2528 0.0066 0.4173; 0.7626 0.1991 0.3573; 0.2660 0.4872 0.3055", "Hf": "0.7525 0.2752 0.6972; 0.2446 0.5302 0.6495; 0.7461 0.7577 0.5817; 0.2492 0.0138 0.5357; 0.7486 0.2353 0.4676; 0.2470 0.4914 0.4217; 0.7447 0.7179 0.3537; 0.2530 0.9694 0.3063"}}, "run_times": ["a crystal's r²SCAN+rVV10 relaxation in VASP, with steps from PET-MAD, 2 runs (12 atoms): 219 to 255 s each on 16 vCPUs (AMD EPYC).", "a search of the faces with the learned potential PET-MAD, 5 runs (48 to 60 atoms): 135 to 424 s each on 16 vCPUs (AMD EPYC, Intel Xeon).", "a film's r²SCAN+rVV10 relaxation in VASP, with steps from PET-MAD, 4 runs (48 to 60 atoms): 415 to 733 s each on 16 vCPUs (AMD EPYC).", "relaxations with the learned potential PET-MAD, 5 runs (48 to 60 atoms): 48 to 72 s each on 8 vCPUs (AMD EPYC, Intel Xeon).", "a film's single points in VASP, in r²SCAN+rVV10, r²SCAN, PBEsol and the LDA, with Bader's charges by critic2, 2 runs (48 to 60 atoms): 600 to 900 s each on 16 vCPUs (AMD EPYC).", "a film's one-shot HSE06 single point in VASP, after one in r²SCAN+rVV10, 2 runs (48 to 60 atoms): 728 to 1,035 s each on 16 vCPUs (AMD EPYC).", "a crystal's single points in VASP, in r²SCAN+rVV10, r²SCAN, PBEsol and the LDA, with Bader's charges by critic2 (12 atoms): 133 s on 8 vCPUs (AMD EPYC).", "a crystal's one-shot HSE06 single point in VASP, after one in r²SCAN+rVV10, 3 runs (12 atoms): 177 to 210 s each on 8 vCPUs (AMD EPYC).", "a crystal's single points in VASP, in r²SCAN+rVV10, r²SCAN, PBEsol and the LDA, with Bader's charges by critic2, 2 runs (12 atoms): 215 to 322 s each on 16 vCPUs (AMD EPYC).", "a film's HSE06 single point in VASP, after one in r²SCAN+rVV10 (48 atoms): 4,729 s on 32 vCPUs (AMD EPYC).", "a crystal's HSE06 single point in VASP, after one in r²SCAN+rVV10 (12 atoms): 884 s on 32 vCPUs (AMD EPYC).", "a molecule's r²SCAN+rVV10 relaxation in VASP, and its single points in the other functionals (3 atoms): 457 s on 16 vCPUs (AMD EPYC)."]}